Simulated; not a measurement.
{"material": "amorphous Ti₄₇Zn₃₄Nb₁₉ oxide", "nominal_atomic_percent": {"Nb": 6.9, "O": 63.7, "Ti": 17.06, "Zn": 12.34}, "how_its_cells_were_made": "The learned potential PET-MAD-S 1.6 cooled 6 melts of about 97 atoms (starting temperature 2800 to 3900 K) at 62 to 86 K/ps, with its pressure corrected to DFT's, to 45% of their starting temperature, and then to 300 K in a few ps. VASP, in r²SCAN+rVV10 without spin, then relaxed each glass's atoms and volume at 0 K. Springs kept the hot anions from pairing. So fast a quench leaves more disorder than a real glass has, and the composition may really crystallise or unmix.", "cell": "Number 1 of 6. One cell's values scatter about the glass's.", "atoms_in_the_cell": {"Nb": 6, "O": 61, "Ti": 17, "Zn": 12}, "structure": {"method": "A learned potential's quench, last relaxed in r²SCAN+rVV10 by our DFT code.", "cubic_cell_side_angstrom": 10.273, "positions_angstrom": {"Nb": [[3.31, 6.78, 2.84], [5.18, 3.76, 3.28], [7.11, 4.8, 1.0], [2.33, 6.94, 10.02], [5.69, 7.71, 8.7], [0.99, 5.17, 7.09]], "O": [[0.46, 8.79, 3.84], [6.14, 4.17, 4.95], [5.17, 3.99, 1.42], [3.16, 0.97, 0.17], [8.5, 9.65, 0.72], [6.44, 10.25, 2.54], [6.37, 4.39, 9.56], [4.25, 2.04, 5.97], [2.38, 0.89, 7.87], [6.71, 0.46, 5.86], [1.64, 1.34, 4.67], [8.69, 3.01, 9.38], [8.06, 2.44, 4.59], [7.83, 6.12, 6.21], [7.11, 8.5, 7.52], [3.14, 5.72, 1.29], [7.24, 3.76, 2.65], [3.37, 3.06, 3.51], [5.68, 1.92, 3.85], [4.54, 9.03, 7.83], [2.53, 8.12, 1.47], [0.19, 3.63, 3.28], [0.82, 3.41, 8.19], [7.7, 2.61, 7.06], [9.88, 4.02, 5.89], [9.69, 8.52, 8.33], [4.45, 5.52, 3.62], [10.03, 7.7, 1.38], [5.73, 8.96, 0.06], [6.65, 6.5, 1.41], [9.79, 0.55, 6.71], [7.81, 0.56, 8.57], [2.11, 6.21, 8.14], [1.49, 9.0, 6.5], [3.38, 0.22, 2.77], [7.51, 6.89, 9.16], [4.08, 9.98, 5.36], [1.51, 6.12, 3.44], [8.78, 5.83, 3.79], [8.86, 0.34, 3.56], [1.0, 3.05, 0.42], [0.95, 5.79, 0.09], [8.79, 8.48, 5.8], [3.06, 7.55, 4.75], [4.26, 6.7, 9.66], [9.62, 5.54, 8.32], [5.1, 6.59, 7.26], [2.37, 4.43, 5.99], [0.26, 6.59, 6.08], [3.3, 3.43, 9.04], [9.02, 4.94, 0.94], [0.21, 0.85, 9.33], [8.76, 1.91, 1.56], [5.61, 3.6, 7.34], [6.66, 1.8, 0.15], [4.84, 8.05, 2.6], [0.75, 0.25, 1.8], [5.23, 1.32, 8.31], [1.84, 8.75, 9.43], [7.97, 8.22, 2.94], [6.18, 7.9, 4.89]], "Ti": [[7.87, 7.37, 4.66], [9.56, 9.17, 2.35], [3.32, 1.26, 4.33], [2.03, 2.18, 9.38], [8.7, 1.04, 10.11], [2.42, 10.0, 1.37], [9.0, 4.06, 4.31], [8.01, 10.02, 6.92], [1.29, 7.84, 5.14], [6.36, 2.44, 5.78], [6.71, 2.68, 8.73], [4.08, 0.49, 7.18], [10.03, 4.24, 9.75], [0.89, 9.73, 8.13], [8.64, 7.11, 7.51], [6.35, 8.5, 1.81], [7.58, 1.51, 2.94]], "Zn": [[4.49, 7.93, 5.95], [3.69, 3.58, 7.1], [0.05, 0.3, 4.87], [1.88, 4.21, 4.09], [10.18, 5.97, 2.28], [4.27, 4.69, 10.13], [5.77, 9.79, 4.34], [9.65, 2.46, 7.13], [5.16, 0.6, 10.18], [6.2, 5.25, 6.57], [0.37, 2.16, 2.06], [8.95, 7.93, 10.09]]}}, "density": {"method": "The volume that VASP's r²SCAN+rVV10 gave after the learned potential's quench.", "known_error": "It was 4% from the measured density (root mean square) in 45 oxide glasses and dense films.", "g_per_cm3": 4.8}, "thermal_conductivity": {"method": "Calculated by the harmonic theory of Allen and Feldman, in r²SCAN+rVV10 without spin, by our plane-wave PAW DFT code. That relaxed the cell's atoms again at its volume, to 0.003 eV/Å, and found its force constants by perturbation theory, at 500 eV and Γ. They were interpolated to 4×4×4 wavevectors, with the long-ranged forces of the Born charges. A mode's diffusivity sums its couplings to the others by the heat flux, and we gave that sum's delta function a Gaussian's standard deviation of 1.2 meV, which is four spacings of the lower half of the modes. The modes have Bose–Einstein statistics, and the structure is frozen at every temperature. Anharmonicity, the long free paths of sound waves, any electrons' heat and a film's interfaces are left out.", "known_error": "It usually reads low, and it failed its check on films. For about 55 bulk oxide glasses at room temperature, it gave a median 0.8 of the measured value, and 0.65 to 1.1 for eight in ten. About a quarter of those were measured as diffusivities, which we multiplied by our own heat capacities. For 19 oxide and nitride films the median was 0.8 too, but that range was 0.5 to 1.6, and it predicted the changes between one laboratory's films no better than assuming none. In–Zn and In–Ga–Zn oxides read 0.45 to 0.75, and no oxide of Hf or Zr could be checked. Other temperatures are nearly unchecked, and the cold values can be much lower still, as Si₃N₄'s was at 100 K.", "at_300_k_w_per_m_k": 1.09, "along_x_y_and_z_at_300_k_w_per_m_k": [1.05, 1.04, 1.18], "by_temperature_w_per_m_k": {"100 K": 0.51, "150 K": 0.735, "200 K": 0.896, "250 K": 1.01, "300 K": 1.09, "400 K": 1.19, "500 K": 1.24, "600 K": 1.28}}, "dielectric_response": {"method": "Perturbation theory in r²SCAN+rVV10 by our DFT code, on a shifted 2×2×2 mesh, with the ions' part from the harmonic modes at Γ. One soft mode can dominate that part in a cell.", "known_error": "These weren't themselves checked against measurements. In 356 oxide cells both constants were a median 2% above those of a method in VASP, whose static constant erred by about 25% against measured oxides. That one was 1.6 to 1.8 times too high for five of nine films with much La or Zr, and only 0.4 to 0.6 of the four highest measured constants, those of Nb₂O₅, SrTa₂O₆, LaLuO₃ and a bismuth borate.", "electronic_dielectric_constant": 5.36, "static_dielectric_constant": 29.4, "mean_born_charges_e": {"Nb": 6.59, "O": -2.58, "Ti": 5.26, "Zn": 2.36}}, "run_times": ["r²SCAN+rVV10 relaxation, perturbation theory with a field and Allen–Feldman sums in our DFT code (96 atoms): 484 s on 16 vCPUs (AMD EPYC)."]}